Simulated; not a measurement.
{"formula": "ZnSnAs2", "space_group": "I-42d", "property": "surface energy and band edges", "of": {"face": "(0 0 1)", "termination": "half a plane of As, with ZnSn at 1.46 Å beneath it as cut"}, "method": {"name": "r²SCAN+rVV10 on a slab, with HSE06 for the band edges that are marked so", "program": "dft", "known_error": "In our tests on ten faces, ionisation energies were on average 0.4 eV off in HSE06 and 0.8 in r²SCAN, and up to 1.1 and 1.7 too low (MgO), and seven faces' affinities 0.3 and 0.4 eV off on average, and up to 0.9 and 1.2; the surface energy is untested."}, "notes": ["The cut leaves half of one plane on each side, and a face that ends in a whole plane can have very different values.", "The cut breaks 5.9 Sn–As (2.61 Å) and 5.9 Zn–As (2.45 Å) bonds per nm², for the two new faces together.", "The slab is bare and stoichiometric. A learned potential (PET-OMat) chose its cut and starting positions, from which r²SCAN+rVV10 relaxed it, with its middle held. A reconstruction may have been missed.", "The remaining notes are on the crystal's structure and ground state.", "The ground state's two gaps alone don't show whether spin–orbit coupling has inverted the bands."], "caution": "Some of these results are doubtful; see the notes after them.", "values": {"surface_energy_J_per_m2": 0.87, "ionisation_energy_eV": 5.07, "electron_affinity_eV": 4.69, "ionisation_energy_hse06_eV": 5.23, "electron_affinity_hse06_eV": 4.47, "gap_at_face_eV": 0.37, "tensile_surface_stress_averaged_over_directions_N_per_m": 1.0, "outer_atoms_move_out_from_slab_middle_A": {"As": 0.07}}, "structure": {"cell": {"a": 5.84, "c": 11.715}, "sites": [["Zn", "4a", 0, 0, 0], ["Sn", "4b", 0, 0, 0.5], ["As", "8d", 0.2262, 0.25, 0.125]], "relaxed_in": "r²SCAN+rVV10", "starting_structure": "a measured one from the Crystallography Open Database", "slab": {"atoms": 64, "thickness_A": 23.4, "surface_cell": {"a": 5.84, "b": 11.68, "gamma": 90.0}}}, "ground_state": {"method": "r²SCAN+rVV10", "program": "dft", "energy_above_hull_meV_per_atom": 0, "magnetic_order": "none"}, "notes_on_the_results": {"notes": ["Relaxing forms new As–As bonds of 2.50 Å.", "It moves Sn atoms by up to 1.1 Å, so the values are of a face that has rearranged, and may no longer end as it was cut.", "The values leave out spin–orbit coupling, which takes the crystal's gap from 0.37 to 0.27 eV, and can move both band edges. If it inverts the bands, the real face may have states that cross the gap.", "The remaining notes are on the crystal's structure and ground state.", "In r²SCAN+rVV10, a gap as narrow as this crystal's is often half the real one, or less."]}, "run_times": {"this_property": ["The learned potential PET-OMat, first guess at the structure, which DFT may not use (8 atoms): 7 s on 4 vCPUs (Intel Xeon).", "The learned potential PET-OMat, screening and relaxations of candidate slabs, 4 runs (at most 128 atoms): from 26 s (1 face) to 2.6 min (13 faces) on 16 vCPUs, summing to 4.7 min.", "r²SCAN+rVV10 relaxation in a fixed cell, 12 runs (cell with vacuum): from 1.9 min (24 atoms, 16 k-points, 4 steps) to 63 min (64 atoms, 21 k-points, 5 steps) on 16 vCPUs, summing to 3.0 h.", "r²SCAN+rVV10 single point, 19 runs: from 27 s (24 atoms, 12 k-points, cell with vacuum) to 12 min (48 atoms, 50 k-points, cell with vacuum) on 16 vCPUs, summing to 51 min.", "r²SCAN+rVV10 single point, 4 runs: from 35 s (16 atoms, 105 k-points) to 2.2 min (24 atoms, 9 k-points, cell with vacuum) on 4 vCPUs, summing to 4.4 min.", "r²SCAN+rVV10 single point, 2 runs (64 atoms, 50 k-points, cell with vacuum): 6.9 to 7.7 min each on 32 vCPUs (AMD EPYC).", "r²SCAN+rVV10 single point with band energies, 3 runs (cell with vacuum): from 3.1 min (40 atoms, 16 k-points, bands at 20 k-points) to 11 min (64 atoms, 15 k-points, bands at 18 k-points) on 16 vCPUs (AMD EPYC), summing to 23 min.", "r²SCAN+rVV10 single point with band energies, 2 runs (8 atoms, bands at 1 k-point): 9 s (75 k-points) and 10 s (5×5×5 k-mesh) on 4 vCPUs (AMD EPYC).", "r²SCAN+rVV10 single point with band energies (64 atoms, 50 k-points, bands at 22 k-points, cell with vacuum): 44 min on 32 vCPUs (Intel Xeon).", "HSE06 single point with band energies (8 atoms, 75 k-points, bands at 2 k-points): 48 s on 16 vCPUs (Intel Xeon).", "HSE06 single point, 3 runs (cell with vacuum): from 6.6 min (24 atoms, 12 k-points) to 55 min (48 atoms, 6 k-points) on 16 vCPUs (AMD EPYC), summing to 69 min.", "HSE06 single point, 2 runs (48 atoms, cell with vacuum): 72 min (8 k-points) and 77 min (6 k-points) on 32 vCPUs (Intel Xeon).", "Together these used 199 vCPU-hours.", "These runs were for 5 cuts of its faces together."]}}